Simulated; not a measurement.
{"material": "amorphous Dy₀.₇Hf₀.₃O₁.₂N₀.₃ on GaN", "family": "amorphous insulators on GaN and silicon carbide", "design": {"channel": "GaN", "host": "Dy", "guest": "Hf", "share": 0.3, "nitrogen": 0.2}, "what": "one periodic stack of amorphous Dy₀.₇Hf₀.₃O₁.₂N₀.₃ and GaN(0001), with two interfaces", "formula": "Dy30Ga120Hf13H18N134O59", "method": "Quenched from the melt with the learned potential PET-MAD, and partly relaxed in r²SCAN (our DFT code) with the channel's inner planes held. The barriers use this stack's line-up, HSE06 edges for the channel, and dielectric-dependent PBE0 edges for the vibrating glass. The channel is two mirrored halves, whose backs are capped with hydrogen and face each other across a gap.", "check_against_measurements": {"summary": "Barriers for holes were compared with 18 photoemission values from three groups, mostly of simple oxides on GaN. A change of insulator within one group's values was 0.63 eV off, against 1.03 eV for predicting no change, but among the metal oxides alone it was hardly better than predicting no change. Barriers for electrons failed the same check (1.6 eV off, no better than no change), and oxynitrides, the interface's own dipole and the other properties are unchecked.", "properties": {"barrier for holes": {"bar": "missed, with an error in a change of 0.63 eV, where 0.5 was allowed and predicting no change gives 1.03", "least_change_taken_as_resolved": "0.65 eV"}}, "failed": {"barrier for electrons": "an error in a change of 1.63 eV, against a bar of 0.50 and 1.60 for predicting no change"}}, "known_limit": "Against 12 measured cases on GaN and SiC, ten of this method's conduction edges were within about 0.8 eV, as often high as low. MgO's was about 3 eV too low, and that of an oxide of Al and Ti 1.5 eV too high. So a change in the barrier for electrons between insulators was no better than predicting none. Where our DFT code holds a lanthanide's 4f shell in the core, it uses pslibrary's PAW files with an added f projector. That projector was set by agreement with VASP, so a repeat in VASP isn't wholly independent.", "caveats": ["The learned potential treated Dy as Y. DFT has Dy with its 4f shell in the core, so the edges leave out any 4f levels.", "By our own rule, a cell is partly crystallised if its cations' strongest Bragg peak is over half a perfect crystal's. Glassy ones have 0.15 to 0.4 of it, and some lie between.", "The hybrid's gaps of these glasses can miss those of real films by about 2 eV either way. Silica's is 9.9 eV against a measured 8.9 (Afanas'ev and Stesmans, 2000), and MgO's barriers on GaN are 2.3 eV for holes and 0.1 for electrons, against a measured 1.2 and 2.8 (Supardan and colleagues, 2019)."], "quench_ps": 13.8, "partly_crystallised": false, "strongest_bragg_peak_of_the_cations": 0.276, "barriers_ev": {"electrons": 1.893, "holes": -0.809}, "r2scan_gap_at_one_k_point_ev": 0.834, "largest_force_left_ev_angstrom": 0.096, "structure_from_learned_potential": {"lattice_angstrom": [[9.567, 5.524, 0.0], [-9.567, 5.524, 0.0], [0.0, 0.0, 46.714]], "sites_fractional": [["Ga", 0.0005, 0.5032, 0.5931], ["Ga", 0.1653, 0.844, 0.6017], ["Ga", 0.9989, 0.0053, 0.5985], ["Ga", 0.17, 0.3385, 0.6045], ["Ga", 0.3283, 0.6687, 0.6034], ["Ga", 0.3342, 0.1692, 0.5935], ["Ga", 0.5035, 0.5059, 0.6023], ["Ga", 0.6678, 0.8352, 0.5931], ["Ga", 0.4986, 0.001, 0.603], ["Ga", 0.6713, 0.3375, 0.6026], ["Ga", 0.8474, 0.6746, 0.5998], ["Ga", 0.8298, 0.1663, 0.6055], ["N", 0.1668, 0.675, 0.5874], ["N", 0.3364, 0.0032, 0.5862], ["N", 0.1692, 0.1747, 0.5867], ["N", 0.3346, 0.5044, 0.5888], ["N", 0.4971, 0.8318, 0.5876], ["N", 0.5033, 0.3386, 0.5881], ["N", 0.6729, 0.6689, 0.5872], ["N", 0.8313, 0.0055, 0.586], ["N", 0.6655, 0.1679, 0.5886], ["N", 0.8332, 0.5016, 0.5853], ["N", 0.0043, 0.8429, 0.5849], ["N", 0.0012, 0.334, 0.5884], ["Ga", 0.1685, 0.6695, 0.5446], ["Ga", 0.334, 0.9989, 0.5443], ["Ga", 0.166, 0.1683, 0.5443], ["Ga", 0.3329, 0.5002, 0.5463], ["Ga", 0.4977, 0.8331, 0.5448], ["Ga", 0.5025, 0.3356, 0.5448], ["Ga", 0.6675, 0.6654, 0.5444], ["Ga", 0.8343, 0.0025, 0.5441], ["Ga", 0.6669, 0.1667, 0.5465], ["Ga", 0.8318, 0.4997, 0.5438], ["Ga", 0.0009, 0.8343, 0.5442], ["Ga", 1.0, 0.3309, 0.5454], ["N", 0.0, 0.5, 0.5313], ["N", 0.1667, 0.8333, 0.5313], ["N", 0.0, 0.0, 0.5313], ["N", 0.1667, 0.3333, 0.5313], ["N", 0.3333, 0.6667, 0.5313], ["N", 0.3333, 0.1667, 0.5313], ["N", 0.5, 0.5, 0.5313], ["N", 0.6667, 0.8333, 0.5313], ["N", 0.5, 0.0, 0.5313], ["N", 0.6667, 0.3333, 0.5313], ["N", 0.8333, 0.6667, 0.5313], ["N", 0.8333, 0.1667, 0.5313], ["Ga", 0.0, 0.5, 0.4894], ["Ga", 0.1667, 0.8333, 0.4894], ["Ga", 0.0, 0.0, 0.4894], ["Ga", 0.1667, 0.3333, 0.4894], ["Ga", 0.3333, 0.6667, 0.4894], ["Ga", 0.3333, 0.1667, 0.4894], ["Ga", 0.5, 0.5, 0.4894], ["Ga", 0.6667, 0.8333, 0.4894], ["Ga", 0.5, 0.0, 0.4894], ["Ga", 0.6667, 0.3333, 0.4894], ["Ga", 0.8333, 0.6667, 0.4894], ["Ga", 0.8333, 0.1667, 0.4894], ["N", 0.1667, 0.6667, 0.4757], ["N", 0.3333, 1.0, 0.4757], ["N", 0.1667, 0.1667, 0.4757], ["N", 0.3333, 0.5, 0.4757], ["N", 0.5, 0.8333, 0.4757], ["N", 0.5, 0.3333, 0.4757], ["N", 0.6667, 0.6667, 0.4757], ["N", 0.8333, 1.0, 0.4757], ["N", 0.6667, 0.1667, 0.4757], ["N", 0.8333, 0.5, 0.4757], ["N", 0.0, 0.8333, 0.4757], ["N", 1.0, 0.3333, 0.4757], ["Ga", 0.1667, 0.6667, 0.4338], ["Ga", 0.3333, 1.0, 0.4338], ["Ga", 0.1667, 0.1667, 0.4338], ["Ga", 0.3333, 0.5, 0.4338], ["Ga", 0.5, 0.8333, 0.4338], ["Ga", 0.5, 0.3333, 0.4338], ["Ga", 0.6667, 0.6667, 0.4338], ["Ga", 0.8333, 1.0, 0.4338], ["Ga", 0.6667, 0.1667, 0.4338], ["Ga", 0.8333, 0.5, 0.4338], ["Ga", 0.0, 0.8333, 0.4338], ["Ga", 1.0, 0.3333, 0.4338], ["N", 0.0, 0.5, 0.4201], ["N", 0.1667, 0.8333, 0.4201], ["N", 0.0, 0.0, 0.4201], ["N", 0.1667, 0.3333, 0.4201], ["N", 0.3333, 0.6667, 0.4201], ["N", 0.3333, 0.1667, 0.4201], ["N", 0.5, 0.5, 0.4201], ["N", 0.6667, 0.8333, 0.4201], ["N", 0.5, 0.0, 0.4201], ["N", 0.6667, 0.3333, 0.4201], ["N", 0.8333, 0.6667, 0.4201], ["N", 0.8333, 0.1667, 0.4201], ["Ga", 0.0, 0.5, 0.3782], ["Ga", 0.1667, 0.8333, 0.3782], ["Ga", 0.0, 0.0, 0.3782], ["Ga", 0.1667, 0.3333, 0.3782], ["Ga", 0.3333, 0.6667, 0.3782], ["Ga", 0.3333, 0.1667, 0.3782], ["Ga", 0.5, 0.5, 0.3782], ["Ga", 0.6667, 0.8333, 0.3782], ["Ga", 0.5, 0.0, 0.3782], ["Ga", 0.6667, 0.3333, 0.3782], ["Ga", 0.8333, 0.6667, 0.3782], ["Ga", 0.8333, 0.1667, 0.3782], ["N", 0.1667, 0.6667, 0.3645], ["N", 0.3333, 1.0, 0.3645], ["N", 0.1667, 0.1667, 0.3645], ["N", 0.3333, 0.5, 0.3645], ["N", 0.5, 0.8333, 0.3645], ["N", 0.5, 0.3333, 0.3645], ["N", 0.6667, 0.6667, 0.3645], ["N", 0.8333, 1.0, 0.3645], ["N", 0.6667, 0.1667, 0.3645], ["N", 0.8333, 0.5, 0.3645], ["N", 0.0, 0.8333, 0.3645], ["N", 1.0, 0.3333, 0.3645], ["H", 0.3333, 1.0, 0.3427], ["H", 0.1667, 0.1667, 0.3427], ["H", 0.3333, 0.5, 0.3427], ["H", 0.5, 0.8333, 0.3427], ["H", 0.6667, 0.6667, 0.3427], ["H", 0.6667, 0.1667, 0.3427], ["H", 0.8333, 0.5, 0.3427], ["H", 0.0, 0.8333, 0.3427], ["H", 1.0, 0.3333, 0.3427], ["Ga", 0.9884, 0.483, 0.9988], ["Ga", 0.1598, 0.8165, 0.9977], ["Ga", 0.9992, 0.9964, 0.996], ["Ga", 0.1703, 0.3363, 0.9948], ["Ga", 0.3344, 0.6638, 0.9998], ["Ga", 0.3276, 0.1605, 0.0071], ["Ga", 0.5045, 0.5037, 0.0028], ["Ga", 0.6674, 0.8505, 0.9996], ["Ga", 0.4932, 0.9973, 0.9992], ["Ga", 0.6592, 0.3233, 0.999], ["Ga", 0.8311, 0.6682, 0.0082], ["Ga", 0.8152, 0.1364, 0.9994], ["N", 0.159, 0.6522, 0.0131], ["N", 0.3219, 0.9898, 0.0139], ["N", 0.1633, 0.1665, 0.0121], ["N", 0.3333, 0.4969, 0.0141], ["N", 0.4944, 0.8329, 0.0147], ["N", 0.4975, 0.3296, 0.0139], ["N", 0.6678, 0.6769, 0.0148], ["N", 0.8416, 0.9941, 0.016], ["N", 0.6616, 0.1614, 0.0137], ["N", 0.8256, 0.495, 0.0127], ["N", 0.0028, 0.8318, 0.0131], ["N", 0.9917, 0.3169, 0.0112], ["Ga", 0.1661, 0.6647, 0.055], ["Ga", 0.3323, 0.9968, 0.0562], ["Ga", 0.1635, 0.1672, 0.0551], ["Ga", 0.3318, 0.4994, 0.0554], ["Ga", 0.4993, 0.8331, 0.0558], ["Ga", 0.5011, 0.3338, 0.0565], ["Ga", 0.6657, 0.6693, 0.0569], ["Ga", 0.8347, 0.9995, 0.0563], ["Ga", 0.6665, 0.1654, 0.0555], ["Ga", 0.8332, 0.4977, 0.0561], ["Ga", 0.0033, 0.8366, 0.0557], ["Ga", 0.9992, 0.33, 0.0541], ["N", 0.0, 0.5, 0.0693], ["N", 0.1667, 0.8333, 0.0693], ["N", 0.0, 0.0, 0.0693], ["N", 0.1667, 0.3333, 0.0693], ["N", 0.3333, 0.6667, 0.0693], ["N", 0.3333, 0.1667, 0.0693], ["N", 0.5, 0.5, 0.0693], ["N", 0.6667, 0.8333, 0.0693], ["N", 0.5, 0.0, 0.0693], ["N", 0.6667, 0.3333, 0.0693], ["N", 0.8333, 0.6667, 0.0693], ["N", 0.8333, 0.1667, 0.0693], ["Ga", 0.0, 0.5, 0.1112], ["Ga", 0.1667, 0.8333, 0.1112], ["Ga", 0.0, 0.0, 0.1112], ["Ga", 0.1667, 0.3333, 0.1112], ["Ga", 0.3333, 0.6667, 0.1112], ["Ga", 0.3333, 0.1667, 0.1112], ["Ga", 0.5, 0.5, 0.1112], ["Ga", 0.6667, 0.8333, 0.1112], ["Ga", 0.5, 0.0, 0.1112], ["Ga", 0.6667, 0.3333, 0.1112], ["Ga", 0.8333, 0.6667, 0.1112], ["Ga", 0.8333, 0.1667, 0.1112], ["N", 0.1667, 0.6667, 0.1249], ["N", 0.3333, 1.0, 0.1249], ["N", 0.1667, 0.1667, 0.1249], ["N", 0.3333, 0.5, 0.1249], ["N", 0.5, 0.8333, 0.1249], ["N", 0.5, 0.3333, 0.1249], ["N", 0.6667, 0.6667, 0.1249], ["N", 0.8333, 1.0, 0.1249], ["N", 0.6667, 0.1667, 0.1249], ["N", 0.8333, 0.5, 0.1249], ["N", 0.0, 0.8333, 0.1249], ["N", 1.0, 0.3333, 0.1249], ["Ga", 0.1667, 0.6667, 0.1668], ["Ga", 0.3333, 1.0, 0.1668], ["Ga", 0.1667, 0.1667, 0.1668], ["Ga", 0.3333, 0.5, 0.1668], ["Ga", 0.5, 0.8333, 0.1668], ["Ga", 0.5, 0.3333, 0.1668], ["Ga", 0.6667, 0.6667, 0.1668], ["Ga", 0.8333, 1.0, 0.1668], ["Ga", 0.6667, 0.1667, 0.1668], ["Ga", 0.8333, 0.5, 0.1668], ["Ga", 0.0, 0.8333, 0.1668], ["Ga", 1.0, 0.3333, 0.1668], ["N", 0.0, 0.5, 0.1805], ["N", 0.1667, 0.8333, 0.1805], ["N", 0.0, 0.0, 0.1805], ["N", 0.1667, 0.3333, 0.1805], ["N", 0.3333, 0.6667, 0.1805], ["N", 0.3333, 0.1667, 0.1805], ["N", 0.5, 0.5, 0.1805], ["N", 0.6667, 0.8333, 0.1805], ["N", 0.5, 0.0, 0.1805], ["N", 0.6667, 0.3333, 0.1805], ["N", 0.8333, 0.6667, 0.1805], ["N", 0.8333, 0.1667, 0.1805], ["Ga", 0.0, 0.5, 0.2224], ["Ga", 0.1667, 0.8333, 0.2224], ["Ga", 0.0, 0.0, 0.2224], ["Ga", 0.1667, 0.3333, 0.2224], ["Ga", 0.3333, 0.6667, 0.2224], ["Ga", 0.3333, 0.1667, 0.2224], ["Ga", 0.5, 0.5, 0.2224], ["Ga", 0.6667, 0.8333, 0.2224], ["Ga", 0.5, 0.0, 0.2224], ["Ga", 0.6667, 0.3333, 0.2224], ["Ga", 0.8333, 0.6667, 0.2224], ["Ga", 0.8333, 0.1667, 0.2224], ["N", 0.1667, 0.6667, 0.2361], ["N", 0.3333, 1.0, 0.2361], ["N", 0.1667, 0.1667, 0.2361], ["N", 0.3333, 0.5, 0.2361], ["N", 0.5, 0.8333, 0.2361], ["N", 0.5, 0.3333, 0.2361], ["N", 0.6667, 0.6667, 0.2361], ["N", 0.8333, 1.0, 0.2361], ["N", 0.6667, 0.1667, 0.2361], ["N", 0.8333, 0.5, 0.2361], ["N", 0.0, 0.8333, 0.2361], ["N", 1.0, 0.3333, 0.2361], ["H", 0.3333, 1.0, 0.2579], ["H", 0.1667, 0.1667, 0.2579], ["H", 0.3333, 0.5, 0.2579], ["H", 0.5, 0.8333, 0.2579], ["H", 0.6667, 0.6667, 0.2579], ["H", 0.6667, 0.1667, 0.2579], ["H", 0.8333, 0.5, 0.2579], ["H", 0.0, 0.8333, 0.2579], ["H", 1.0, 0.3333, 0.2579], ["Dy", 0.6287, 0.0028, 0.6731], ["Hf", 0.4479, 0.8061, 0.7307], ["Hf", 0.829, 0.7607, 0.8736], ["O", 0.4473, 0.3512, 0.8349], ["Dy", 0.7, 0.5038, 0.9342], ["O", 0.2425, 0.674, 0.7181], ["Hf", 0.7272, 0.8121, 0.7086], ["Dy", 0.8869, 0.4708, 0.8694], ["Dy", 0.0977, 0.0558, 0.7344], ["Hf", 0.7219, 0.4602, 0.7321], ["O", 0.6132, 0.066, 0.9148], ["O", 0.2187, 0.2637, 0.8776], ["O", 0.9973, 0.0209, 0.6366], ["O", 0.8086, 0.9597, 0.7884], ["O", 0.4534, 0.2012, 0.8779], ["N", 0.1659, 0.114, 0.7986], ["Dy", 0.2728, 0.9853, 0.7894], ["O", 0.0627, 0.5854, 0.8285], ["O", 0.9609, 0.09, 0.8399], ["O", 0.9084, 0.1428, 0.9149], ["O", 0.936, 0.3124, 0.8642], ["O", 0.9031, 0.6857, 0.6365], ["O", 0.3361, 0.4556, 0.709], ["N", 0.3204, 0.4993, 0.766], ["Hf", 0.9828, 0.1425, 0.7977], ["O", 0.0703, 0.5308, 0.7646], ["Dy", 0.7992, 0.2435, 0.9352], ["O", 0.8096, 0.0196, 0.7001], ["Dy", 0.2442, 0.6038, 0.7965], ["O", 0.6063, 0.0029, 0.7461], ["O", 0.356, 0.5121, 0.8977], ["O", 0.856, 0.5983, 0.7589], ["O", 0.1217, 0.757, 0.9593], ["Dy", 0.838, 0.342, 0.6708], ["Dy", 0.3291, 0.3456, 0.7962], ["O", 0.8385, 0.2065, 0.794], ["Dy", 0.1591, 0.4219, 0.8615], ["O", 0.57, 0.7474, 0.9247], ["Dy", 0.1569, 0.4398, 0.7322], ["O", 0.6202, 0.0392, 0.8413], ["O", 0.7587, 0.3799, 0.9072], ["Dy", 0.8053, 0.0919, 0.8675], ["N", 0.7364, 0.3039, 0.7496], ["Dy", 0.1387, 0.0729, 0.851], ["O", 0.1733, 0.3354, 0.644], ["O", 0.3635, 0.8101, 0.9042], ["O", 0.1967, 0.9029, 0.8374], ["Dy", 0.7832, 0.7569, 0.7759], ["O", 0.4347, 0.9968, 0.9615], ["O", 0.1047, 0.5572, 0.8927], ["Dy", 0.5599, 0.2003, 0.8377], ["Dy", 0.128, 0.1869, 0.9254], ["Dy", 0.6162, 0.9928, 0.7934], ["N", 0.5861, 0.5329, 0.7847], ["Dy", 0.4709, 0.1601, 0.9244], ["O", 0.9949, 0.3108, 0.6969], ["Dy", 0.5091, 0.7168, 0.8785], ["O", 0.5267, 0.5302, 0.6411], ["O", 0.7045, 0.3787, 0.6404], ["N", 0.2152, 0.3743, 0.955], ["N", 0.36, 0.6795, 0.9598], ["O", 0.5631, 0.5417, 0.9651], ["Dy", 0.8645, 0.4117, 0.7877], ["O", 0.4816, 0.378, 0.9212], ["Dy", 0.0748, 0.7195, 0.7379], ["Dy", 0.7226, 0.5682, 0.6644], ["O", 0.0725, 0.7903, 0.7839], ["Dy", 0.0698, 0.8741, 0.9288], ["O", 0.3862, 0.8147, 0.7781], ["Hf", 0.4841, 0.5215, 0.7421], ["O", 0.5012, 0.3403, 0.7364], ["O", 0.7336, 0.8746, 0.8805], ["N", 0.5308, 0.7729, 0.6923], ["Hf", 0.4377, 0.3787, 0.8793], ["O", 0.0071, 0.9524, 0.8883], ["N", 0.0951, 0.0715, 0.6888], ["O", 0.6471, 0.3049, 0.9597], ["O", 0.4309, 0.9478, 0.704], ["O", 0.0952, 0.7979, 0.6936], ["N", 0.9962, 0.9879, 0.956], ["Hf", 0.4086, 0.5344, 0.9407], ["O", 0.0335, 0.2088, 0.753], ["Hf", 0.0111, 0.7345, 0.8234], ["O", 0.9003, 0.8589, 0.7364], ["Hf", 0.0143, 0.1744, 0.667], ["O", 0.6762, 0.1915, 0.6968], ["Dy", 0.1494, 0.5902, 0.9384], ["O", 0.1814, 0.8921, 0.6394], ["N", 0.6962, 0.9815, 0.9669], ["Dy", 0.2253, 0.7521, 0.868], ["O", 0.2612, 0.9985, 0.7439], ["O", 0.4714, 0.9644, 0.6408], ["O", 0.838, 0.5084, 0.6966], ["O", 0.6477, 0.5883, 0.7099], ["O", 0.8332, 0.7213, 0.919], ["Dy", 0.7996, 0.9182, 0.9302], ["Dy", 0.506, 0.1352, 0.7332], ["O", 0.2924, 0.6559, 0.6421], ["Hf", 0.0265, 0.891, 0.6655], ["N", 0.6188, 0.5787, 0.8703], ["Dy", 0.384, 0.5573, 0.6686], ["O", 0.2518, 0.0789, 0.9251], ["O", 0.9565, 0.4429, 0.9597], ["O", 0.1635, 0.3721, 0.8163], ["N", 0.833, 0.1601, 0.6451], ["O", 0.4975, 0.1165, 0.7948], ["N", 0.828, 0.7357, 0.8273], ["N", 0.744, 0.4152, 0.8296], ["O", 0.3323, 0.6548, 0.8466], ["Dy", 0.2809, 0.8161, 0.6708], ["O", 0.8179, 0.7935, 0.6737], ["Dy", 0.8225, 0.1695, 0.734], ["Hf", 0.4953, 0.8802, 0.9393], ["Hf", 0.6476, 0.5291, 0.8258], ["O", 0.9884, 0.7077, 0.8706], ["O", 0.5992, 0.7441, 0.7469]]}, "structure_after_r2scan": {"lattice_angstrom": [[9.567, 5.524, 0.0], [-9.567, 5.524, 0.0], [0.0, 0.0, 46.714]], "sites_fractional": [["Ga", 0.0, 0.5038, 0.5944], ["Ga", 0.1662, 0.8419, 0.602], ["Ga", 0.9987, 0.0033, 0.5989], ["Ga", 0.1691, 0.337, 0.6046], ["Ga", 0.3288, 0.6671, 0.6038], ["Ga", 0.3336, 0.1677, 0.5945], ["Ga", 0.5043, 0.5053, 0.6026], ["Ga", 0.669, 0.8355, 0.594], ["Ga", 0.4997, 0.0001, 0.6033], ["Ga", 0.672, 0.3362, 0.6029], ["Ga", 0.8481, 0.6732, 0.6003], ["Ga", 0.8303, 0.1659, 0.6056], ["N", 0.1678, 0.674, 0.5875], ["N", 0.3369, 0.0026, 0.5864], ["N", 0.1689, 0.1729, 0.5868], ["N", 0.3353, 0.5032, 0.5887], ["N", 0.4976, 0.8306, 0.5876], ["N", 0.5031, 0.3372, 0.5882], ["N", 0.674, 0.6691, 0.5873], ["N", 0.8324, 0.0048, 0.5858], ["N", 0.6654, 0.167, 0.5884], ["N", 0.8328, 0.5005, 0.5851], ["N", 0.0053, 0.8417, 0.5851], ["N", 0.0019, 0.3352, 0.5882], ["Ga", 0.1683, 0.6691, 0.5451], ["Ga", 0.3341, 0.9991, 0.5448], ["Ga", 0.1661, 0.1681, 0.5448], ["Ga", 0.333, 0.5001, 0.5467], ["Ga", 0.4979, 0.8329, 0.5453], ["Ga", 0.5024, 0.3353, 0.5454], ["Ga", 0.6678, 0.6657, 0.5449], ["Ga", 0.8342, 0.0024, 0.5444], ["Ga", 0.6668, 0.1666, 0.5467], ["Ga", 0.832, 0.4996, 0.5442], ["Ga", 0.001, 0.8343, 0.5446], ["Ga", 0.0, 0.3315, 0.5458], ["N", 0.0, 0.5, 0.5313], ["N", 0.1667, 0.8333, 0.5313], ["N", 0.0, 0.0, 0.5313], ["N", 0.1667, 0.3333, 0.5313], ["N", 0.3333, 0.6667, 0.5313], ["N", 0.3333, 0.1667, 0.5313], ["N", 0.5, 0.5, 0.5313], ["N", 0.6667, 0.8333, 0.5313], ["N", 0.5, 0.0, 0.5313], ["N", 0.6667, 0.3333, 0.5313], ["N", 0.8333, 0.6667, 0.5313], ["N", 0.8333, 0.1667, 0.5313], ["Ga", 0.0, 0.5, 0.4894], ["Ga", 0.1667, 0.8333, 0.4894], ["Ga", 0.0, 0.0, 0.4894], ["Ga", 0.1667, 0.3333, 0.4894], ["Ga", 0.3333, 0.6667, 0.4894], ["Ga", 0.3333, 0.1667, 0.4894], ["Ga", 0.5, 0.5, 0.4894], ["Ga", 0.6667, 0.8333, 0.4894], ["Ga", 0.5, 0.0, 0.4894], ["Ga", 0.6667, 0.3333, 0.4894], ["Ga", 0.8333, 0.6667, 0.4894], ["Ga", 0.8333, 0.1667, 0.4894], ["N", 0.1667, 0.6667, 0.4757], ["N", 0.3333, 1.0, 0.4757], ["N", 0.1667, 0.1667, 0.4757], ["N", 0.3333, 0.5, 0.4757], ["N", 0.5, 0.8333, 0.4757], ["N", 0.5, 0.3333, 0.4757], ["N", 0.6667, 0.6667, 0.4757], ["N", 0.8333, 1.0, 0.4757], ["N", 0.6667, 0.1667, 0.4757], ["N", 0.8333, 0.5, 0.4757], ["N", 0.0, 0.8333, 0.4757], ["N", 1.0, 0.3333, 0.4757], ["Ga", 0.1667, 0.6667, 0.4338], ["Ga", 0.3333, 1.0, 0.4338], ["Ga", 0.1667, 0.1667, 0.4338], ["Ga", 0.3333, 0.5, 0.4338], ["Ga", 0.5, 0.8333, 0.4338], ["Ga", 0.5, 0.3333, 0.4338], ["Ga", 0.6667, 0.6667, 0.4338], ["Ga", 0.8333, 1.0, 0.4338], ["Ga", 0.6667, 0.1667, 0.4338], ["Ga", 0.8333, 0.5, 0.4338], ["Ga", 0.0, 0.8333, 0.4338], ["Ga", 1.0, 0.3333, 0.4338], ["N", 0.0, 0.5, 0.4201], ["N", 0.1667, 0.8333, 0.4201], ["N", 0.0, 0.0, 0.4201], ["N", 0.1667, 0.3333, 0.4201], ["N", 0.3333, 0.6667, 0.4201], ["N", 0.3333, 0.1667, 0.4201], ["N", 0.5, 0.5, 0.4201], ["N", 0.6667, 0.8333, 0.4201], ["N", 0.5, 0.0, 0.4201], ["N", 0.6667, 0.3333, 0.4201], ["N", 0.8333, 0.6667, 0.4201], ["N", 0.8333, 0.1667, 0.4201], ["Ga", 0.0, 0.5, 0.3782], ["Ga", 0.1667, 0.8333, 0.3782], ["Ga", 0.0, 0.0, 0.3782], ["Ga", 0.1667, 0.3333, 0.3782], ["Ga", 0.3333, 0.6667, 0.3782], ["Ga", 0.3333, 0.1667, 0.3782], ["Ga", 0.5, 0.5, 0.3782], ["Ga", 0.6667, 0.8333, 0.3782], ["Ga", 0.5, 0.0, 0.3782], ["Ga", 0.6667, 0.3333, 0.3782], ["Ga", 0.8333, 0.6667, 0.3782], ["Ga", 0.8333, 0.1667, 0.3782], ["N", 0.1667, 0.6667, 0.3645], ["N", 0.3333, 1.0, 0.3645], ["N", 0.1667, 0.1667, 0.3645], ["N", 0.3333, 0.5, 0.3645], ["N", 0.5, 0.8333, 0.3645], ["N", 0.5, 0.3333, 0.3645], ["N", 0.6667, 0.6667, 0.3645], ["N", 0.8333, 1.0, 0.3645], ["N", 0.6667, 0.1667, 0.3645], ["N", 0.8333, 0.5, 0.3645], ["N", 0.0, 0.8333, 0.3645], ["N", 1.0, 0.3333, 0.3645], ["H", 0.3333, 1.0, 0.3427], ["H", 0.1667, 0.1667, 0.3427], ["H", 0.3333, 0.5, 0.3427], ["H", 0.5, 0.8333, 0.3427], ["H", 0.6667, 0.6667, 0.3427], ["H", 0.6667, 0.1667, 0.3427], ["H", 0.8333, 0.5, 0.3427], ["H", 0.0, 0.8333, 0.3427], ["H", 1.0, 0.3333, 0.3427], ["Ga", 0.9906, 0.4843, 0.9977], ["Ga", 0.1586, 0.8182, 0.999], ["Ga", 0.9996, 0.9973, 0.9957], ["Ga", 0.1735, 0.3384, 0.9943], ["Ga", 0.3365, 0.6656, 0.9994], ["Ga", 0.3287, 0.1611, 0.0055], ["Ga", 0.5058, 0.5052, 0.0013], ["Ga", 0.6682, 0.8501, 0.9993], ["Ga", 0.4946, 0.9989, 0.0001], ["Ga", 0.6625, 0.3246, 0.998], ["Ga", 0.8328, 0.6695, 0.0076], ["Ga", 0.814, 0.1351, 0.9983], ["N", 0.1604, 0.6528, 0.0131], ["N", 0.3224, 0.991, 0.0144], ["N", 0.165, 0.1679, 0.0119], ["N", 0.3359, 0.4986, 0.0138], ["N", 0.496, 0.8342, 0.0149], ["N", 0.4996, 0.3309, 0.0129], ["N", 0.6686, 0.6765, 0.0146], ["N", 0.8418, 0.9952, 0.0159], ["N", 0.6638, 0.1633, 0.0137], ["N", 0.8279, 0.4962, 0.0124], ["N", 0.0024, 0.8336, 0.0139], ["N", 0.9929, 0.3177, 0.0106], ["Ga", 0.1662, 0.6643, 0.0547], ["Ga", 0.332, 0.9974, 0.0561], ["Ga", 0.1639, 0.1674, 0.0546], ["Ga", 0.3322, 0.4995, 0.055], ["Ga", 0.4993, 0.833, 0.0557], ["Ga", 0.501, 0.3339, 0.0557], ["Ga", 0.6657, 0.6693, 0.0564], ["Ga", 0.8348, 0.9998, 0.056], ["Ga", 0.667, 0.1658, 0.0552], ["Ga", 0.8335, 0.4978, 0.0556], ["Ga", 0.0027, 0.8367, 0.0558], ["Ga", 0.9991, 0.3296, 0.0534], ["N", 0.0, 0.5, 0.0693], ["N", 0.1667, 0.8333, 0.0693], ["N", 0.0, 0.0, 0.0693], ["N", 0.1667, 0.3333, 0.0693], ["N", 0.3333, 0.6667, 0.0693], ["N", 0.3333, 0.1667, 0.0693], ["N", 0.5, 0.5, 0.0693], ["N", 0.6667, 0.8333, 0.0693], ["N", 0.5, 0.0, 0.0693], ["N", 0.6667, 0.3333, 0.0693], ["N", 0.8333, 0.6667, 0.0693], ["N", 0.8333, 0.1667, 0.0693], ["Ga", 0.0, 0.5, 0.1112], ["Ga", 0.1667, 0.8333, 0.1112], ["Ga", 0.0, 0.0, 0.1112], ["Ga", 0.1667, 0.3333, 0.1112], ["Ga", 0.3333, 0.6667, 0.1112], ["Ga", 0.3333, 0.1667, 0.1112], ["Ga", 0.5, 0.5, 0.1112], ["Ga", 0.6667, 0.8333, 0.1112], ["Ga", 0.5, 0.0, 0.1112], ["Ga", 0.6667, 0.3333, 0.1112], ["Ga", 0.8333, 0.6667, 0.1112], ["Ga", 0.8333, 0.1667, 0.1112], ["N", 0.1667, 0.6667, 0.1249], ["N", 0.3333, 1.0, 0.1249], ["N", 0.1667, 0.1667, 0.1249], ["N", 0.3333, 0.5, 0.1249], ["N", 0.5, 0.8333, 0.1249], ["N", 0.5, 0.3333, 0.1249], ["N", 0.6667, 0.6667, 0.1249], ["N", 0.8333, 1.0, 0.1249], ["N", 0.6667, 0.1667, 0.1249], ["N", 0.8333, 0.5, 0.1249], ["N", 0.0, 0.8333, 0.1249], ["N", 1.0, 0.3333, 0.1249], ["Ga", 0.1667, 0.6667, 0.1668], ["Ga", 0.3333, 1.0, 0.1668], ["Ga", 0.1667, 0.1667, 0.1668], ["Ga", 0.3333, 0.5, 0.1668], ["Ga", 0.5, 0.8333, 0.1668], ["Ga", 0.5, 0.3333, 0.1668], ["Ga", 0.6667, 0.6667, 0.1668], ["Ga", 0.8333, 1.0, 0.1668], ["Ga", 0.6667, 0.1667, 0.1668], ["Ga", 0.8333, 0.5, 0.1668], ["Ga", 0.0, 0.8333, 0.1668], ["Ga", 1.0, 0.3333, 0.1668], ["N", 0.0, 0.5, 0.1805], ["N", 0.1667, 0.8333, 0.1805], ["N", 0.0, 0.0, 0.1805], ["N", 0.1667, 0.3333, 0.1805], ["N", 0.3333, 0.6667, 0.1805], ["N", 0.3333, 0.1667, 0.1805], ["N", 0.5, 0.5, 0.1805], ["N", 0.6667, 0.8333, 0.1805], ["N", 0.5, 0.0, 0.1805], ["N", 0.6667, 0.3333, 0.1805], ["N", 0.8333, 0.6667, 0.1805], ["N", 0.8333, 0.1667, 0.1805], ["Ga", 0.0, 0.5, 0.2224], ["Ga", 0.1667, 0.8333, 0.2224], ["Ga", 0.0, 0.0, 0.2224], ["Ga", 0.1667, 0.3333, 0.2224], ["Ga", 0.3333, 0.6667, 0.2224], ["Ga", 0.3333, 0.1667, 0.2224], ["Ga", 0.5, 0.5, 0.2224], ["Ga", 0.6667, 0.8333, 0.2224], ["Ga", 0.5, 0.0, 0.2224], ["Ga", 0.6667, 0.3333, 0.2224], ["Ga", 0.8333, 0.6667, 0.2224], ["Ga", 0.8333, 0.1667, 0.2224], ["N", 0.1667, 0.6667, 0.2361], ["N", 0.3333, 1.0, 0.2361], ["N", 0.1667, 0.1667, 0.2361], ["N", 0.3333, 0.5, 0.2361], ["N", 0.5, 0.8333, 0.2361], ["N", 0.5, 0.3333, 0.2361], ["N", 0.6667, 0.6667, 0.2361], ["N", 0.8333, 1.0, 0.2361], ["N", 0.6667, 0.1667, 0.2361], ["N", 0.8333, 0.5, 0.2361], ["N", 0.0, 0.8333, 0.2361], ["N", 1.0, 0.3333, 0.2361], ["H", 0.3333, 1.0, 0.2579], ["H", 0.1667, 0.1667, 0.2579], ["H", 0.3333, 0.5, 0.2579], ["H", 0.5, 0.8333, 0.2579], ["H", 0.6667, 0.6667, 0.2579], ["H", 0.6667, 0.1667, 0.2579], ["H", 0.8333, 0.5, 0.2579], ["H", 0.0, 0.8333, 0.2579], ["H", 1.0, 0.3333, 0.2579], ["Dy", 0.6335, 0.0025, 0.6734], ["Hf", 0.4592, 0.806, 0.7311], ["Hf", 0.8462, 0.7627, 0.8726], ["O", 0.4576, 0.3447, 0.835], ["Dy", 0.7074, 0.5093, 0.9329], ["O", 0.2539, 0.6724, 0.7169], ["Hf", 0.7393, 0.8135, 0.7085], ["Dy", 0.8985, 0.4731, 0.8678], ["Dy", 0.1094, 0.055, 0.7333], ["Hf", 0.7329, 0.4632, 0.7329], ["O", 0.615, 0.0696, 0.9146], ["O", 0.2259, 0.2679, 0.8789], ["O", 0.9915, 0.0105, 0.6368], ["O", 0.8082, 0.9475, 0.79], ["O", 0.4473, 0.192, 0.8783], ["N", 0.1743, 0.1167, 0.7978], ["Dy", 0.2833, 0.994, 0.7892], ["O", 0.0631, 0.5747, 0.828], ["O", 0.9789, 0.1029, 0.8385], ["O", 0.9079, 0.1348, 0.915], ["O", 0.9509, 0.3159, 0.8702], ["O", 0.909, 0.6773, 0.6362], ["O", 0.3448, 0.4537, 0.7085], ["N", 0.3268, 0.4957, 0.7653], ["Hf", 0.9825, 0.1261, 0.7955], ["O", 0.0805, 0.5269, 0.7639], ["Dy", 0.8103, 0.2552, 0.9315], ["O", 0.8205, 0.0211, 0.6984], ["Dy", 0.2522, 0.6045, 0.7963], ["O", 0.6207, 0.0038, 0.7453], ["O", 0.37, 0.5192, 0.8956], ["O", 0.8711, 0.6023, 0.7595], ["O", 0.1106, 0.7592, 0.9615], ["Dy", 0.8451, 0.3425, 0.6711], ["Dy", 0.3391, 0.3504, 0.7969], ["O", 0.851, 0.2036, 0.7919], ["Dy", 0.1764, 0.4376, 0.8638], ["O", 0.563, 0.7585, 0.9211], ["Dy", 0.1648, 0.4367, 0.7318], ["O", 0.6328, 0.0369, 0.8412], ["O", 0.764, 0.3883, 0.9053], ["Dy", 0.8216, 0.0944, 0.8662], ["N", 0.7468, 0.3066, 0.7495], ["Dy", 0.1565, 0.0843, 0.8506], ["O", 0.1704, 0.3282, 0.6435], ["O", 0.3217, 0.8365, 0.9132], ["O", 0.2102, 0.9111, 0.8374], ["Dy", 0.7864, 0.7492, 0.7757], ["O", 0.4449, 0.0095, 0.963], ["O", 0.1196, 0.5696, 0.893], ["Dy", 0.5617, 0.19, 0.8383], ["Dy", 0.1301, 0.1891, 0.9255], ["Dy", 0.6218, 0.9877, 0.7929], ["N", 0.5941, 0.5294, 0.7845], ["Dy", 0.474, 0.164, 0.925], ["O", 0.9999, 0.3088, 0.6964], ["Dy", 0.5306, 0.7162, 0.8747], ["O", 0.533, 0.5322, 0.641], ["O", 0.7073, 0.3754, 0.6405], ["N", 0.2259, 0.3772, 0.9548], ["N", 0.3652, 0.6837, 0.9596], ["O", 0.5681, 0.5524, 0.9638], ["Dy", 0.8748, 0.4092, 0.7879], ["O", 0.4909, 0.3828, 0.9205], ["Dy", 0.0887, 0.7171, 0.7386], ["Dy", 0.7272, 0.5645, 0.665], ["O", 0.1082, 0.7836, 0.7843], ["Dy", 0.0832, 0.8832, 0.9286], ["O", 0.4068, 0.8096, 0.7763], ["Hf", 0.4905, 0.5173, 0.7416], ["O", 0.5124, 0.3396, 0.7358], ["O", 0.7519, 0.8775, 0.8792], ["N", 0.5422, 0.7742, 0.6914], ["Hf", 0.4441, 0.3771, 0.8787], ["O", 0.0262, 0.9559, 0.8868], ["N", 0.1054, 0.0711, 0.6877], ["O", 0.6586, 0.3126, 0.9587], ["O", 0.4408, 0.9477, 0.7041], ["O", 0.1036, 0.7984, 0.6942], ["N", 0.9956, 0.987, 0.9559], ["Hf", 0.4119, 0.5397, 0.9391], ["O", 0.0403, 0.2024, 0.7519], ["Hf", 0.0319, 0.7368, 0.8231], ["O", 0.9092, 0.8626, 0.737], ["Hf", 0.013, 0.1667, 0.6673], ["O", 0.6849, 0.1925, 0.697], ["Dy", 0.1572, 0.6135, 0.9384], ["O", 0.1883, 0.8911, 0.6394], ["N", 0.6949, 0.9776, 0.967], ["Dy", 0.239, 0.7703, 0.8708], ["O", 0.2722, 0.9997, 0.7437], ["O", 0.4755, 0.9614, 0.6408], ["O", 0.8443, 0.5077, 0.6967], ["O", 0.657, 0.5892, 0.7098], ["O", 0.8426, 0.727, 0.9182], ["Dy", 0.7999, 0.9165, 0.9296], ["Dy", 0.5176, 0.1368, 0.7334], ["O", 0.2929, 0.6519, 0.6423], ["Hf", 0.0348, 0.8885, 0.6658], ["N", 0.6313, 0.5788, 0.8692], ["Dy", 0.396, 0.5645, 0.6695], ["O", 0.2588, 0.0922, 0.9297], ["O", 0.964, 0.4475, 0.9586], ["O", 0.2062, 0.4033, 0.8198], ["N", 0.8326, 0.1579, 0.6447], ["O", 0.508, 0.111, 0.7947], ["N", 0.8433, 0.7269, 0.826], ["N", 0.747, 0.3996, 0.8296], ["O", 0.3458, 0.6782, 0.8487], ["Dy", 0.2883, 0.8148, 0.6719], ["O", 0.8267, 0.7885, 0.6739], ["Dy", 0.8331, 0.1719, 0.7334], ["Hf", 0.496, 0.8893, 0.9391], ["Hf", 0.6588, 0.5203, 0.8253], ["O", 0.0036, 0.7104, 0.87], ["O", 0.6068, 0.7408, 0.7462]]}, "definitions": "The barrier for holes is the channel's valence edge less the insulator's, and that for electrons is the insulator's conduction edge less the channel's. By our own rule, the glass's valence edge passes over one filled level for every 20 anions, which in oxides usually puts it 0.2 to 0.7 eV under the highest, and with nitrogen can put it further. Its conduction edge passes over up to as many empty levels that are spread over fewer than ten atoms.", "run_times": ["r²SCAN and HSE06 on the channel's crystal in our DFT code (4 atoms): 11 s on 16 vCPUs (Intel Xeon).", "melt, quench and vibrations of the glass with PET-MAD, 6 runs (100 atoms): 1,062 to 2,662 s each on 4 vCPUs (AMD EPYC, Intel Xeon).", "r²SCAN relaxation of the glass in our DFT code, 6 runs (100 atoms): 320 to 620 s each on 16 vCPUs (Intel Xeon).", "levels of the glass in our DFT code, once with HSE06 and twice with dielectric-dependent PBE0, 6 runs (100 atoms): 466 to 800 s each on 16 vCPUs (Intel Xeon).", "melt and quench of the insulator on the channel with PET-MAD, 10 runs (284 atoms): 561 to 2,391 s each on 16 vCPUs (AMD EPYC, Intel Xeon).", "r²SCAN relaxation of the stack in our DFT code, 10 runs (374 atoms): 471 to 1,195 s each on 16 vCPUs (Intel Xeon)."]}